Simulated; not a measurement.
{"formula": "RbCu2VS4", "space_group": "Ama2", "property": "relaxed structure and ground state", "method": {"name": "HSEsol", "program": "dft", "in_general": "The crystal is relaxed with density functional theory in a plane-wave PAW code, using HSEsol, a hybrid of PBEsol with a quarter of exact exchange at short range, with spin. DFT starts from a learned potential's guess (PET-MAD or PET-OMat) where that lies near the starting structure, and from the starting structure too where the guess goes far. A few collinear magnetic orders are tried wherever a moment survives, and the relaxation keeps the starting symmetry unless such an order lowers it. All this is at 0 K, for perfectly ordered crystals, without zero-point energy, spin–orbit coupling, a Hubbard U or long-range dispersion forces. Here r²SCAN relaxes each crystal first and searches its magnetic orders. HSEsol then relaxes it again on a coarser k-mesh, and its energy is corrected to the usual mesh by the change that r²SCAN shows between the two. In HSE06, where we tested it, that leaves an error of about 2 meV per atom in an insulator, and up to 20 in a metal. Where both functionals give a crystal no moments and a gap of over 0.15 eV, and r²SCAN shows that the coarser mesh displaces its structure, that is corrected in the same way.", "caveats": ["HSEsol keeps HSE06's screening length, which HSE06's authors chose partly by its agreement with 13 solids' measured band gaps, and this crystal may have been among them."]}, "structure": {"cell": {"a": 7.361, "b": 18.174, "c": 5.364}, "sites": [["Rb", "4b", 0.25, 0.1822, 0], ["Cu", "4a", 0, 0, 0.2602], ["Cu", "4b", 0.25, 0.3945, 0.2424], ["V", "4b", 0.25, 0.3928, 0.7428], ["S", "4b", 0.25, 0.298, 0.5119], ["S", "4b", 0.25, 0.4917, 0.511], ["S", "8c", 0.0107, 0.3922, 0.9736]], "relaxed_in": "HSEsol", "starting_structure": "a measured one from the Crystallography Open Database", "before_relaxation": {"space_group": "Ama2", "cell": {"a": 7.382, "b": 18.187, "c": 5.413}, "sites": [["Rb", "4b", 0.25, 0.1822, 0], ["Cu", "4a", 0, 0, 0.2703], ["Cu", "4b", 0.25, 0.3943, 0.2479], ["V", "4b", 0.25, 0.3911, 0.7486], ["S", "4b", 0.25, 0.296, 0.5118], ["S", "4b", 0.25, 0.4924, 0.5159], ["S", "8c", 0.0076, 0.3908, 0.9807]]}}, "values": {"volume_Å3_per_atom": 22.43, "density_g_per_cm3": 3.63, "formation_energy_eV_per_atom": -0.955, "band_gap_eV": 2.16, "least_direct_gap_eV": 2.26, "magnetic_order": "none"}, "measured": ["Measured at an unlisted temperature: a = 7.382 Å, b = 18.187 Å and c = 5.413 Å (Tillinski et al., Acta Crystallographica C, 2001; COD 2011900). The relaxed volume is 1.3% smaller. In the measured cell, the relaxed fractional coordinates put every atom within 0.05 Å of its measured place."], "notes_on_the_results": {"notes": ["Relaxed RbCu₂VS₄: space group Ama2, 16 atoms in the primitive cell, 22.43 Å³ per atom, 3.63 g/cm³", "Neighbours: Rb has 9 S at 3.36 to 3.70 Å [2 more S at 4.20 Å]. Cu1 and Cu2 have 4 S at 2.27 to 2.28 Å and 2 V at 2.68 Å [CuS₄ tetrahedron, angles 101 to 119°]. V has 4 S (1 at 2.12, 2 at 2.15 and 1 at 2.18 Å) and 4 Cu at 2.68 Å [VS₄ tetrahedron]. S1 has 1 V at 2.12 Å, 1 Cu at 2.27 Å (V–S–Cu 75°) and 4 Rb (1 at 3.36, 1 at 3.46 and 2 at 3.70 Å). S2 has 1 V at 2.18 Å, 3 Cu at 2.28 Å and 1 Rb at 3.46 Å. S3 has 1 V at 2.15 Å, 2 Cu at 2.27 and 2.28 Å and 2 Rb at 3.46 and 3.67 Å. The shortest Cu–Cu distance is 3.68 Å.", "Formation energy: −0.955 eV per atom, from bcc Rb (space group Im-3m), fcc Cu (space group Fm-3m), bcc V (space group Im-3m, ferromagnetic in the lowest state that our search found in HSEsol, unlike the real metal) and orthorhombic S₈ (space group Fddd).", "Magnetism: no moments.", "r²SCAN had relaxed the crystal to 22.95 Å³ per atom.", "Band gap (HSEsol): 2.16 eV, indirect, from the zone-boundary point k = (0, 0.5, 0.5) to a point near k = (0.2, 0, 0). The least direct gap is 2.26 eV, at the zone-boundary point k = (0, 0.5, 0.5). On this structure r²SCAN's gap is 1.32 eV, from the zone-boundary point k = (0, 0.5, 0.5) to Γ, and its least direct gap is 1.45 eV. Here k is in the reciprocal axes of the conventional cell."]}, "run_times": {"this_calculation": ["r²SCAN single point, 4 runs (16 atoms): from 11 s (36 k-points) to 45 s (135 k-points) on 4 vCPUs (Intel Xeon), summing to 2.1 min.", "r²SCAN relaxation (16 atoms, 36 k-points, 5 steps): 8 s on 16 vCPUs (AMD EPYC).", "HSEsol relaxation (16 atoms, 36 k-points, 5 steps): 18 min on 16 vCPUs (Intel Xeon).", "r²SCAN single point with band energies (16 atoms, 36 k-points, bands at 62 k-points): 17 s on 16 vCPUs (Intel Xeon).", "r²SCAN single point with band energies, 2 runs (16 atoms, 36 k-points): 18 s (bands at 7 k-points) and 21 s (bands at 29 k-points) on 4 vCPUs (Intel Xeon).", "HSEsol single point with band energies (16 atoms, 48 k-points, bands at 4 k-points): 7.5 min on 16 vCPUs (Intel Xeon).", "Together these used 7.2 vCPU-hours."]}}